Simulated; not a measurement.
{"formula": "MgRu2Ge", "space_group": "Fm-3m", "property": "relaxed structure and formation energy", "method": {"name": "r²SCAN", "program": "dft", "known_error": "On alloys and other crystals with few anions or none in our tests, it missed measured formation enthalpies by 0.05 eV per atom and volumes by 1.5% on average. Its competing phases and elements may have used any of our builds. Put on one zero, their energies agreed within 0.13 meV per atom in nine of ten, but about one magnetic run in fifty ended in another state."}, "notes": ["A learned potential took the relaxation's first steps, and DFT finished it. No distortion of lower symmetry was looked for, except any that an order of spins or orbitals brings, so the crystal may be unstable against one.", "The hull is built from a list of measured and predicted phases of these elements, in the same method. Most of those were relaxed by a learned potential and then loosely by DFT, which in a few left the potential's cell as it was.", "In our tests the cohesive energies of 22 transition metals missed by 0.4 eV per atom on average, and a compound carries its elements' errors in proportion.", "The states at the Fermi level are averaged over about 0.1 eV.", "The formation energy is relative to hcp Mg, hcp Ru and diamond Ge.", "Our list of phases has no other structure of this formula, so none was compared."], "values": {"formation_energy_eV_per_atom": -0.164, "energy_above_hull_meV_per_atom": 115, "cohesive_energy_eV_per_atom": 4.71, "band_gap_eV": 0.0, "states_at_fermi_level_per_eV_per_atom": 0.86, "unenhanced_sommerfeld_coefficient_mJ_per_K2_per_mol_of_atoms": 2.03, "density_g_per_cm3": 8.98, "volume_Å3_per_atom": 13.82, "magnetic_order": "none", "dimensions_of_bonding": 3, "is_polar": false, "nearest_neighbours_Å": {"Mg–Ru": 2.62, "Ru–Ge": 2.62}, "neighbours": {"Mg": "8 Ru at 2.62 Å and 6 Ge at 3.02 Å", "Ru": "4 Mg at 2.62 Å, 4 Ge at 2.62 Å and 6 Ru at 3.02 Å", "Ge": "8 Ru at 2.62 Å and 6 Mg at 3.02 Å"}, "lowest_mixture_of_other_formulas": [{"formula": "MgRuGe", "space_group": "P4/nmm", "share_of_atoms": 0.75, "formation_energy_eV_per_atom": -0.371, "structure_is_from": "OQMD"}, {"formula": "Ru", "share_of_atoms": 0.25}], "energy_above_that_mixture_meV_per_atom": 115}, "structure": {"cell": {"a": 6.047}, "sites": [["Mg", "4a", 0, 0, 0], ["Ru", "8c", 0.25, 0.25, 0.25], ["Ge", "4b", 0.5, 0.5, 0.5]], "relaxed_in": "r²SCAN", "before_relaxation": {"source": "a calculated one from the Alexandria database", "space_group": "Fm-3m", "cell": {"a": 6.105}, "sites": [["Mg", "4a", 0, 0, 0], ["Ru", "8c", 0.25, 0.25, 0.25], ["Ge", "4b", 0.5, 0.5, 0.5]]}}, "notes_on_the_results": {"notes": ["The relaxed crystal is itself among the listed phases, one built by analogy with a form of Ru₂BeGe.", "No lower state came from starting with parallel or opposed spins. The first, coarse run had moments, which died in the relaxation."]}, "run_times": {"relaxation_and_ground_state": ["The learned potential PET-MAD, first guess at the structure, which DFT may not use (4 atoms): 13 s on 4 vCPUs (AMD EPYC).", "r²SCAN single point, 10 runs: from 5 s (4 atoms, 8×8×8 k-mesh, light settings) to 11 s (8 atoms, 256 k-points, spin-polarised, light settings) on 4 vCPUs (Intel Xeon), summing to 82 s.", "r²SCAN relaxation, 3 runs (4 atoms): from 12 s to 13 s (both of those: 9×9×9 k-mesh, spin-polarised, 5 steps) on 4 vCPUs (Intel Xeon), summing to 37 s.", "r²SCAN single point with band energies (4 atoms, 9×9×9 k-mesh, bands at 132 k-points): 10 s on 4 vCPUs (Intel Xeon).", "Together these used 9.5 vCPU-minutes."]}}